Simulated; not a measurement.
{"formula": "Ta4CoCu", "space_group": "P4/mcc", "property": "Bader charges", "method": {"name": "r²SCAN, with Bader's analysis of the density", "program": "our DFT code", "known_error": "In our tests on over 100 crystals, our DFT code's and VASP's mean charges of an element differed by 0.01 e in the median, and by about 0.3 e at most, in perchlorates, where our DFT code's match a calculation with all the electrons."}, "notes": ["A Bader charge is not an oxidation state: in a salt it's usually smaller, and in an alloy it also counts how the atoms share the space.", "Our own script averages the atoms' charges, and gives any maximum of the density on a bond between two like atoms of a non-metal or metalloid to those atoms.", "Electrons between the atoms, as in an electride, count as an atom's unless the density has a maximum there.", "The values leave out spin–orbit coupling.", "The remaining notes are on the crystal's structure and ground state.", "r²SCAN puts the magnetic metals Cr, Fe and Co too low in energy beside many of their compounds, so one that has been made can seem unstable, most of all where that element is among its competing phases."], "values": {"mean_charges_e": {"Ta": 0.62, "Co": -1.37, "Cu": -1.13}, "mean_basin_volumes_Å3": {"Ta": 16.3, "Co": 14.0, "Cu": 14.7}}, "structure": {"cell": {"a": 6.188, "c": 4.907}, "sites": [["Ta", "8m", 0.1515, 0.3338, 0], ["Co", "2a", 0, 0, 0.25], ["Cu", "2c", 0.5, 0.5, 0.25]], "relaxed_in": "r²SCAN", "starting_structure": "a calculated one from the Alexandria database"}, "ground_state": {"method": "r²SCAN", "program": "our DFT code", "energy_above_hull_meV_per_atom": 17, "magnetic_order": "none"}, "run_times": {"this_property": ["Our DFT code, r²SCAN single point with Bader charges (12 atoms, 448 k-points): 87 s on 4 vCPUs (AMD EPYC)."]}}